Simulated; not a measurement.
{"formula": "TlGeVI6", "space_group": "P312", "property": "relaxed structure and formation energy", "method": {"name": "r²SCAN+U+rVV10 (U = 1 eV on V)", "program": "our DFT code", "known_error": "On oxides and halides with a U in our tests, it missed measured formation enthalpies by 0.03 eV per atom and volumes by 2% on average. Its competing phases and elements may have used any of our builds. Put on one zero, their energies agreed within 0.13 meV per atom in nine of ten, but about one magnetic run in fifty ended in another state."}, "notes": ["A learned potential took the relaxation's first steps, and DFT finished it. No distortion of lower symmetry was looked for, except any that an order of spins or orbitals brings, so the crystal may be unstable against one.", "The values with spin–orbit coupling rest on a further run, with no atom moved and the spins started along c. All the others leave it out. In our tests on six compounds, our DFT code and VASP differed by 0.01 eV per atom on average in the coupling's effect on the formation energy.", "The hull is built from a list of measured and predicted phases of these elements, in the same method. Most of those were relaxed by a learned potential and then loosely by DFT, which in a few left the potential's cell as it was.", "The energies of the metals with a U, and of O₂, F₂ and Cl₂, each have a shift that is fitted to measured formation enthalpies.", "Our list of phases has no other structure of this formula, so none was compared.", "Its gap is called direct or indirect in the zone of the magnetic cell, which is twice as large as the crystal's primitive cell and folds its bands.", "In our tests on five chlorides and bromides, the gap in r²SCAN with a U was up to 1.5 eV too narrow.", "r²SCAN+U+rVV10 can choose the wrong magnetic order, or give one to a crystal that really has none."], "caution": "Some of these results are doubtful; see the notes after them.", "structure": {"cell": {"a": 7.356, "c": 7.347}, "sites": [["Tl", "1a", 0, 0, 0], ["Ge", "1d", "1/3", "2/3", 0.5], ["V", "1f", "2/3", "1/3", 0.5], ["I", "6l", 0.3699, 0.0074, 0.278]], "relaxed_in": "r²SCAN+U+rVV10 (U = 1 eV on V)", "before_relaxation": {"source": "a calculated one from the Alexandria database", "space_group": "P312", "cell": {"a": 7.51, "c": 7.547}, "sites": [["Tl", "1a", 0, 0, 0], ["Ge", "1d", "1/3", "2/3", 0.5], ["V", "1f", "2/3", "1/3", 0.5], ["I", "6l", 0.3787, 0.0199, 0.2852]]}}, "values": {"formation_energy_eV_per_atom": -0.483, "energy_above_hull_meV_per_atom": 74, "band_gap_eV": 0.27, "gap_is_direct": false, "least_direct_gap_eV": 0.42, "density_g_per_cm3": 5.25, "volume_Å3_per_atom": 38.25, "magnetic_order": "antiferromagnetic", "kind_of_order_is_decided_in_this_method": true, "net_moment_μB_per_formula_unit": 0.0, "formation_energy_with_spin_orbit_eV_per_atom": -0.457, "band_gap_with_spin_orbit_eV": 0.19, "dimensions_of_bonding": 3, "is_polar": false, "nearest_neighbours_Å": {"V–I": 2.82, "Ge–I": 2.89, "Tl–I": 3.38}, "neighbours": {"Tl": "6 I at 3.38 Å [TlI₆ octahedron, angles 87 to 94°]", "Ge": "6 I at 2.89 Å [GeI₆ octahedron, angles 83 to 96°]", "V": "6 I at 2.82 Å [VI₆ octahedron, angles 85 to 96°]", "I": "1 V at 2.82 Å, 1 Ge at 2.89 Å (V–I–Ge 96°) and 1 Tl at 3.38 Å"}, "lowest_mixture_of_other_formulas": [{"formula": "VI2", "space_group": "P-3m1", "share_of_atoms": 0.333, "formation_energy_eV_per_atom": -0.774, "structure_is_from": "the Materials Project"}, {"formula": "Tl4GeI6", "space_group": "P4/mnc", "share_of_atoms": 0.306, "formation_energy_eV_per_atom": -0.622, "structure_is_from": "the Materials Project"}, {"formula": "GeI4", "space_group": "Pa-3", "share_of_atoms": 0.278, "formation_energy_eV_per_atom": -0.298, "structure_is_from": "the Materials Project"}, {"formula": "GeI2", "space_group": "R-3m", "share_of_atoms": 0.083, "formation_energy_eV_per_atom": -0.307, "structure_is_from": "the Materials Project"}], "energy_above_that_mixture_meV_per_atom": 74}, "notes_on_the_results": {"notes": ["Through its 6 I, Tl shares corners with 6 Ge and 6 V. Through its 6 I, Ge shares edges with 3 V, and corners with 6 Tl. Through its 6 I, V shares edges with 3 Ge, and corners with 6 Tl.", "The formation energy is relative to hcp Tl, diamond Ge, V's fitted energy and solid I₂.", "Occupations of the d shells' natural orbitals, out of 1 for each spin, with U = 1 eV on V: V, majority 0.91 × 3, 0.25 × 2 and minority 0.17 × 2, 0.04 × 3.", "The electrons with a U may settle in several states, and this is the lowest that a search found in this cell.", "Spin–orbit coupling changes the gap by at most a third, and on average narrows the direct gaps by under a third of the least one, so the bands are taken not to be inverted by it. Its band edges weren't searched for again with spin–orbit coupling, so its gap with that may be too wide."]}, "run_times": {"relaxation_and_ground_state": ["The learned potential PET-OMat, first guess at the structure, which DFT may not use (9 atoms): 7 s on 4 vCPUs (AMD EPYC).", "Our DFT code, r²SCAN+U+rVV10 single point, 12 runs: from 32 s (18 atoms, 8 k-points, spin-polarised, light settings) to 3.4 min (9 atoms, 36 k-points, spin-polarised) on 4 vCPUs (Intel Xeon), summing to 16 min.", "Our DFT code, r²SCAN+U+rVV10 single point, 10 runs (spin-polarised, light settings): from 19 s (9 atoms, 90 k-points) to 83 s (36 atoms, 24 k-points) on 16 vCPUs, summing to 6.4 min.", "Our DFT code, r²SCAN+U+rVV10 search for the lowest filling of the orbitals, 3 runs (spin-polarised, light settings): from 55 s (18 atoms, 4 k-points) to 11 min (9 atoms, 2×2×2 k-mesh) on 4 vCPUs (Intel Xeon), summing to 22 min.", "Our DFT code, r²SCAN+U+rVV10 relaxation, 6 runs (spin-polarised): from 48 s (9 atoms, 5×5×5 k-mesh, 4 steps) to 2.6 min (9 atoms, 60 k-points, 14 steps) on 16 vCPUs (Intel Xeon), summing to 8.3 min.", "Our DFT code, r²SCAN+U+rVV10 single point with band energies, 4 runs (18 atoms, spin-polarised): from 26 s (16 k-points, bands at 13 k-points) to 3.4 min (128 k-points, bands at 72 k-points) on 16 vCPUs (Intel Xeon), summing to 9.0 min.", "Our DFT code, r²SCAN+U+rVV10+SOC single point with band energies (18 atoms, 16 k-points, bands at 13 k-points): 1.7 min on 16 vCPUs (Intel Xeon).", "Together these used 9.3 vCPU-hours."]}}